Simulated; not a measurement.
{"formula": "La4P3", "space_group": "I-43d", "property": "optical response and colour of a metal", "method": {"name": "r²SCAN+rVV10", "program": "dft", "known_error": "In our tests on 21 metals, its reflectance near 633 nm missed the measured one by 4 percentage points in the median, but by 19 to 28 in copper, TiN and AuAl₂, and in an earlier test by 38 in VN."}, "notes": ["The spectrum is that of independent particles, without local fields or spin–orbit coupling. The free electrons' damping isn't calculated, but taken as 0.1 eV. The transitions between bands are smeared by 0.1 eV, and their lifetimes, which would smooth peaks and dips, are left out.", "A reflectance is a flat surface's at normal incidence, and the colour is that of its mirror reflection in daylight. They and ε are means over polarisations. The film is free-standing and has that mean ε, and the sunlight is AM1.5G. The sphere is far smaller than the wavelength, and a value for a range is a mean over photon energy. The dip is the lowest clear local minimum from 390 to 750 nm, and its place is only rough.", "r²SCAN+rVV10 misplaces the f levels of La, so the transitions from or to them are unreliable.", "The lowest plasmon is taken as the first energy at which ε₁ rises through zero with an ε₂ under 2, or under 5 if that zero is sharp. The strongest peak of energy loss can lie far higher. Over 8 eV ε₁ often grazes zero, so the plasmon can be many eV wide, and another zero could have counted. Its energy hasn't been tested against measurement."], "structure": {"cell": {"a": 8.982}, "sites": [["La", "16c", 0.067, 0.067, 0.067], ["P", "12a", 0.375, 0, 0.25]], "relaxed_in": "r²SCAN+rVV10", "starting_structure": "a calculated one, made by putting other elements into a structure from the Materials Project or the Crystallography Open Database and relaxing it with the learned potential PET-OMat"}, "values": {"unscreened_plasma_energy_of_free_electrons_eV": 2.3, "lowest_plasmon_eV": 14.11, "interband_onset_eV": null, "reflectance_percent": {"450 nm": 30, "550 nm": 29, "633 nm": 36, "650 nm": 36}, "permittivity_at_633_nm": {"ε1": 1.8, "ε2": 8.4}, "dip_in_reflectance": {"wavelength_nm": 510, "reflectance_percent": 27}, "interband_ε2": {"0.5 eV": 44, "0.75 eV": 18, "1 eV": 19, "1.25 eV": 18, "1.5 eV": 16, "2 eV": 8.2, "3 eV": 8.3, "5 eV": 9.4}, "colour_CIELAB": {"L*": 62, "a*": 8, "b*": 1, "C*": 8}, "sunlight_absorbed_by_an_opaque_piece_percent": 56, "daylight_through_a_10_nm_film_percent": 52, "absorption_of_a_small_sphere_in_water_um2_per_um3": {"400 to 700 nm": 16, "700 to 1350 nm": 9.3}, "mean_interband_ε2_from_800_to_2500_nm": 20}, "ground_state": {"method": "r²SCAN+rVV10", "program": "dft", "energy_above_hull_meV_per_atom": 16, "magnetic_order": "none"}, "notes_on_the_results": {"notes": ["The mean ε₁ first rises through zero at 0.92 eV, but with an ε₂ of 19 that is too damped to count as a plasmon. The lowest zero that is sharp, or has little loss, is the plasmon at 14.11 eV.", "Up to 8 eV, the mean ε₂ of the transitions between bands has a local peak of 14 at 4.3 eV. It is already over 1 at 0.3 eV, the lowest energy that is looked at, so no onset is given. A clear window, in which it stays under 1 just above the plasmon, is looked for only where the plasmon lies under 5 eV.", "Between 0.5 and 5 eV, a small sphere of it in water absorbs with its most prominent peak at 1.77 eV, where its cross-section for each volume is 20 μm² per μm³ and ε is −0.82 + 8.7i. By 5 eV that cross-section has risen further, to 51. The sphere's plasmon needs ε₁ near −3.5 and a small ε₂."]}, "run_times": {"this_property": ["r²SCAN+rVV10 single point with independent-particle optics (14 atoms, 6×6×6 k-mesh, 258 bands, k·p interpolation between the k-points): 2.1 min on 4 vCPUs (AMD EPYC)."]}}